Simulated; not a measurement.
{"formula": "ErNiSi2", "space_group": "Cmcm", "property": "orbital make-up of the electronic states", "method": {"name": "r²SCAN, with Löwdin's projections of the states", "program": "our DFT code", "known_error": "In our tests on 61 crystals, our DFT code and VASP agreed within 0.05 eV on a centre and 1 point on a share nine times in ten, but another choice of orbitals often changes a share by 10 to 60% of itself, and typically moves a centre by 0.1 eV, or by 0.3 for an early metal's d and 0.7 for a metal's p."}, "notes": ["Our DFT code projects the states on free atoms' orbitals, made orthogonal by Löwdin's method, and our own script averages over energy, so counts and shares are approximate.", "A shell's centre is the mean energy of the middle 80% of its filled states, over all its element's atoms, and its marks are the means around their 10% and 90% points. Its count includes its share of the bonds, so a formally empty shell has one too.", "Energies are from the Fermi level, and states are counted down to −12 eV, or −17 for Er 5d and Si 3p. A shell may have gaps between its marks, so its centre is a mean and needn't be a level. Weight in a distant band can pull a mark far out, and the centre too.", "Densities of states are of both spins, and are converged to about 5%, except beside narrow peaks and in dips. Those at the Fermi level are averaged over about 0.1 eV, so beside a steep edge they take in its tail.", "The rest of the states lies in shells that aren't named, such as most elements' outer s, or in no orbital, as between the atoms. Most metals' empty p shells aren't projected on, so their neighbours' counts and shares take in part of that weight.", "The d shell of Er is wide enough to take in part of the neighbours' states, so its weight in the filled states and at the Fermi level can be too high.", "The remaining notes are on the crystal's structure and ground state.", "Er is calculated as trivalent, with its 4f electrons held in the core, so their moment and levels are left out. Its PAW file is pslibrary's, regenerated with an added f projector that was set by agreement with VASP."], "structure": {"cell": {"a": 3.924, "b": 16.383, "c": 3.922}, "sites": [["Er", "4c", 0, 0.1061, 0.25], ["Ni", "4c", 0, 0.3235, 0.25], ["Si", "4c", 0, 0.46, 0.25], ["Si", "4c", 0, 0.7496, 0.25]], "relaxed_in": "r²SCAN", "starting_structure": "a measured one from the Crystallography Open Database"}, "values": {"filled_shells": {"Er 5d": {"electrons_per_atom": 2.3, "centre_eV": -3.12, "lower_mark_eV": -8.5, "upper_mark_eV": -0.5}, "Ni 3d": {"electrons_per_atom": 8.9, "centre_eV": -2.75, "lower_mark_eV": -4.4, "upper_mark_eV": -1.4}, "Si 3p": {"electrons_per_atom": 2.9, "centre_eV": -3.96, "lower_mark_eV": -8.0, "upper_mark_eV": -1.1}}, "states_at_the_fermi_level_per_eV_per_atom": 0.33, "mean_states_per_eV_per_atom_in_ranges_from_the_fermi_level": {"−1.5 to 0 eV": 0.47, "−0.3 to 0 eV": 0.34, "0 to 0.3 eV": 0.32, "0 to 1.5 eV": 0.25}, "shares_at_the_fermi_level_percent": {"Er 5d": 35, "Si 3p": 29, "Ni 3d": 23, "the rest": 13}, "states_at_the_fermi_level_per_eV_per_atom_of_its_element": {"Er 5d": 0.46, "Ni 3d": 0.3, "Si 3p": 0.19}}, "ground_state": {"method": "r²SCAN", "program": "our DFT code", "energy_above_hull_meV_per_atom": 0, "magnetic_order_without_4f_moments": "none"}, "notes_on_the_results": {"notes": ["Within 1.5 eV of the Fermi level the density of states, per eV and atom and averaged over about 0.1 eV, is highest (0.65) at −1.30 eV. Within 1.5 eV of the Fermi level it is lowest (0.18) at +0.70 eV."]}, "run_times": {"this_property": ["Our DFT code, r²SCAN single point with density of states (8 atoms, 9×9×9 k-mesh, 17×17×17 k-mesh for the density of states): 23 s on 16 vCPUs (AMD EPYC)."]}}